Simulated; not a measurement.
{"formula": "Zr2Zn3In3", "space_group": "Pmmm", "property": "orbital make-up of the electronic states", "method": {"name": "r²SCAN, with Löwdin's projections of the states", "program": "our DFT code", "known_error": "In our tests on 61 crystals, our DFT code and VASP agreed within 0.05 eV on a centre and 1 point on a share nine times in ten, but another choice of orbitals often changes a share by 10 to 60% of itself, and typically moves a centre by 0.1 eV, or by 0.3 for an early metal's d and 0.7 for a metal's p."}, "notes": ["Our DFT code projects the states on free atoms' orbitals, made orthogonal by Löwdin's method, and our own script averages over energy, so counts and shares are approximate.", "A shell's centre is the mean energy of the middle 80% of its filled states, over all its element's atoms, and its marks are the means around their 10% and 90% points. Its count includes its share of the bonds, so a formally empty shell has one too.", "In our tests against measurement (in arXiv:1505.05245 and arXiv:2007.11150), r²SCAN put the d states of Zn and Cd 1.6 to 3.2 eV too high.", "Energies are from the Fermi level, and states are counted down to −17 eV. A shell may have gaps between its marks, so its centre is a mean and needn't be a level. Weight in a distant band can pull a mark far out, and the centre too.", "Densities of states are of both spins, and are converged to about 5%, except beside narrow peaks and in dips. Those at the Fermi level are averaged over about 0.1 eV, so beside a steep edge they take in its tail.", "The rest of the states lies in shells that aren't named, such as most elements' outer s, or in no orbital, as between the atoms. Most metals' empty p shells aren't projected on, so their neighbours' counts and shares take in part of that weight.", "These states are calculated without spin–orbit coupling, which would split In 5p."], "values": {"filled_shells": {"Zr 4d": {"electrons_per_atom": 3.6, "centre_eV": -1.91, "lower_mark_eV": -5.5, "upper_mark_eV": -0.5}, "Zn 3d": {"electrons_per_atom": 10.0, "centre_eV": -7.43, "lower_mark_eV": -7.7, "upper_mark_eV": -7.2}, "In 5s": {"electrons_per_atom": 1.2, "centre_eV": -6.22, "lower_mark_eV": -9.0, "upper_mark_eV": -2.9}, "In 5p": {"electrons_per_atom": 2.5, "centre_eV": -3.39, "lower_mark_eV": -7.5, "upper_mark_eV": -1.1}}, "states_at_the_fermi_level_per_eV_per_atom": 0.27, "mean_states_per_eV_per_atom_in_ranges_from_the_fermi_level": {"−1.5 to 0 eV": 0.49, "−0.3 to 0 eV": 0.29, "0 to 0.3 eV": 0.27, "0 to 1.5 eV": 0.33}, "shares_at_the_fermi_level_percent": {"Zr 4d": 64, "In 5p": 19, "In 5s": 1, "Zn 3d": 1, "the rest": 14}, "states_at_the_fermi_level_per_eV_per_atom_of_its_element": {"Zr 4d": 0.7, "Zn 3d": 0.008, "In 5s": 0.01, "In 5p": 0.14}}, "structure": {"cell": {"a": 4.225, "b": 4.258, "c": 8.474}, "sites": [["Zr", "2q", 0, 0, 0.2455], ["Zn", "1b", 0.5, 0, 0], ["Zn", "2t", 0.5, 0.5, 0.236], ["In", "1d", 0.5, 0, 0.5], ["In", "1e", 0, 0.5, 0], ["In", "1g", 0, 0.5, 0.5]], "relaxed_in": "r²SCAN", "starting_structure": "a calculated one from the Alexandria database"}, "ground_state": {"method": "r²SCAN", "program": "our DFT code", "energy_above_hull_meV_per_atom": 10, "magnetic_order": "none"}, "notes_on_the_results": {"notes": ["Within 1.5 eV of the Fermi level the density of states, per eV and atom and averaged over about 0.1 eV, is highest (0.79) at −1.45 eV. It stays above half of that from −2.43 to −0.73 eV, which reaches beyond those 1.5 eV. Within 1.5 eV of the Fermi level it is lowest (0.19) at +0.75 eV.", "The remaining notes are on the crystal's structure and ground state.", "The crystal lies 10 meV per atom above another structure of this formula, one built by analogy with a form of Zr₂Zn₃Ga₃, in space group Pmmm too but with its atoms arranged differently."]}, "run_times": {"this_property": ["Our DFT code, r²SCAN single point with density of states (8 atoms, 360 k-points, 2,048-point k-mesh for the density of states): 26 s on 16 vCPUs (AMD EPYC)."]}}